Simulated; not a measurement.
{"formula": "Cd2OSe", "space_group": "I-42d", "property": "point defect", "of": {"defect": "Cd vacancy"}, "method": {"name": "HSE06 supercell at one k-point, with the atoms held where r²SCAN left them after a search in PBEsol, and corrected for its size", "program": "VASP 6.6.1, with our DFT code for the band gap and the permittivities, and pydefect 0.10.1 for the correction", "known_error": "This sort of defect wasn't checked systematically, but donors' levels deeper than 0.1 eV were 0.3 eV from measured ones on average, and anion vacancies' 0.5 eV."}, "notes": ["Charges from +4 to −2 were calculated, in a supercell of 48 atoms whose images lie 10.4 Å apart. There, at one mean-value k-point, away from Γ, VASP relaxed 32 defect structures with PBEsol, and then, with r²SCAN, the best at each charge that the defect held. A relaxation stops, often at its first step in the second functional, once it is predicted to gain under 4 meV more in the first or 8 meV in the second, and that gain is counted. One that runs out of steps may have up to 50 meV left. The size correction (after Kumagai and Oba) uses a static permittivity of 12.2 to 12.7 by axis, from our DFT code's perturbation theory with r²SCAN. That functional gives this crystal a direct gap of only 0.29 eV, so the permittivity is a rough one, from a coarse k-mesh that avoids the points of high symmetry.", "A shallow level's depth isn't the hybrid's own, since the model takes its mass and permittivity from the study in r²SCAN.", "The remaining notes are on the crystal's structure and ground state.", "The gap of an oxide of Zn, Cd, In or tetravalent Sn in r²SCAN is often half the real one."], "caution": "Some of these results are doubtful; see the notes after them.", "structure": {"cell": {"a": 5.609, "c": 10.962}, "sites": [["Cd", "8d", 0.1815, 0.25, 0.125], ["O", "4a", 0, 0, 0], ["Se", "4b", 0, 0, 0.5]], "relaxed_in": "r²SCAN", "starting_structure": "a calculated one from the Alexandria database"}, "values": {"host_band_gap_eV": 0.84, "stable_charges": [4, 2, 1, 0], "further_charges_may_be_stable": true, "transition_levels": [{"charges": "+4/+2", "above_valence_band_eV": 0.29, "below_conduction_band_eV": 0.55}, {"charges": "+2/+1", "above_valence_band_eV": 0.8, "below_conduction_band_eV": 0.03, "kind": "shallow donor"}, {"charges": "+1/0", "above_valence_band_eV": 0.84, "below_conduction_band_eV": 0.0, "kind": "shallow donor"}]}, "ground_state": {"method": "r²SCAN", "program": "our DFT code", "energy_above_hull_meV_per_atom": 84, "magnetic_order": "none"}, "notes_on_the_results": {"notes": ["VASP then ran HSE06 on five of the defect's structures and on the perfect cell, with the atoms held. Those are the states that were stable in r²SCAN or might become so, and the hybrid hasn't tested any other charge. The valence-band top is the perfect cell's highest level, moved by r²SCAN's step from its k-point to the true top, and the gap of 0.8 eV is HSE06's by our DFT code.", "As the Fermi level rises through the gap, the defect's charge goes from +4 to +2, then +1, then 0. (+4/+2) lies 0.29 eV above the valence-band top and 0.55 eV below the conduction-band bottom. It takes more than one electron at once, and there the charge +3 lies at most 0.29 eV higher (which is what a free hole adds to the charge of +2), so the size of any negative U isn't known. (+2/+1) is shallow: no deeper state of its electron was found, and a hydrogen-like model with a calculated band mass of 0.092 free-electron masses binds it by roughly 0.033 eV. (+1/0) is shallow: no deeper state of its electron was found, and a hydrogen-like model with a calculated band mass of 0.092 free-electron masses binds it by under 0.01 eV. No negative state was found to be stable in the gap (though the crossing (+2/−1) lies only 0.17 eV inside the conduction band).", "Counting from the valence-band top, the study from r²SCAN's energies, in the same gap, has (+4/+2) at 0.17 eV; (+2/0) at 0.74 eV.", "At a charge of +2, one Se atom nearby moves 2.2 Å, into the empty site, and then has 1 O at 1.82 Å and 1 Se at 2.39 Å. At a charge of +4, one Se atom nearby moves 2.4 Å, into the empty site, and then has 2 O at 1.70 to 1.74 Å and 1 Se at 2.42 Å.", "At a charge of 0 or above, the vacancy's holes can bond the anions around it in many ways. So further starting structures brought those anions together, or moved one towards the empty site. The most promising new structures, if any, were also relaxed in r²SCAN, and count where it finds them clearly lower. A still lower one isn't ruled out. That near the valence-band top, and at so high a charge, (+4/+2) may not lie in the gap at all, given the error of the correction for the cell's size.", "At a charge of +4 it has in effect become Se on Cd's site beside a vacancy of Se. No barrier to that change was calculated, so a plain vacancy may persist, with other levels. Only the nearest neighbours are listed, so longer bonds may be left out."]}, "run_times": {"this_property": ["Our DFT code, r²SCAN single point (8 atoms, 75 k-points): 8 s on 4 vCPUs (Intel Xeon Platinum 8375C).", "Our DFT code, HSE06 single point (8 atoms, 5×5×5 k-mesh): 34 s on 16 vCPUs (AMD EPYC).", "Our DFT code, HSE06 single point with band energies (8 atoms, 5×5×5 k-mesh, bands at 3 k-points): 47 s on 16 vCPUs (AMD EPYC).", "Our DFT code, r²SCAN single point with band energies (8 atoms, 5×5×5 k-mesh, bands at 4 k-points): 7 s on 4 vCPUs (AMD EPYC).", "Our DFT code, r²SCAN DFPT permittivity and Born charges with their ground state (8 atoms, 75 k-points): 7.1 min on 4 vCPUs (Intel Xeon 6975P-C).", "Our DFT code, r²SCAN DFPT Γ-point phonons with their ground state (8 atoms, 75 k-points): 57 min on 4 vCPUs (Intel Xeon Platinum 8375C).", "pydefect, finite-size charge corrections, 34 runs: 2 to 3 s each on 4 vCPUs, summing to 71 s.", "Its runs, timed or not, include those on the perfect crystal, and the semilocal search for the defect's structures."]}}